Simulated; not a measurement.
{"formula": "NbSeBr3", "space_group": "P2/c", "property": "refractive index and optical absorption", "method": {"name": "r²SCAN+rVV10 by independent particles, moved to HSE06's gap, without excitons, local fields, phonons or spin–orbit coupling", "program": "dft", "known_error": "In our tests on 54 crystals with direct gaps over 1.2 eV, it missed the refractive index measured below the gap by 3% on average, while Abbe numbers were about a quarter too high, and absorption near the edge was often only half the measured."}, "notes": ["Local fields would lower the index and the absorption most for light polarised perpendicular to its chains.", "The onsets share the error of HSE06's gap. We have no test on such crystals, and in our tests on other compounds of early transition metals HSE06 was usually wider than the measured gap, mostly an edge of absorption, by 0.4 to 1.0 eV.", "Coordinates of k are in the reciprocal axes of the conventional cell."], "caution": "Some of these results are doubtful; see the notes after them.", "structure": {"cell": {"a": 6.604, "b": 6.921, "c": 12.538, "beta": 99.07}, "sites": [["Nb", "4g", 0.0709, 0.142, 0.15], ["Se", "4g", 0.1637, 0.4143, 0.2996], ["Br", "4g", 0.1566, 0.1877, 0.5439], ["Br", "4g", 0.2556, 0.0639, 0.8074], ["Br", "4g", 0.3648, 0.2962, 0.0736]], "relaxed_in": "r²SCAN+rVV10", "starting_structure": "a calculated one from the Materials Project"}, "values": {"refractive_index_at_long_wavelengths": 2.46, "electronic_permittivity": 6.06, "refractive_index_at_589_nm": 2.75, "refractive_index_at_589_nm_by_polarisation": {"along b": 2.47, "at 40° from a": 2.61, "at 31° from c": 3.12}, "birefringence_at_long_wavelengths": 0.324, "birefringence_at_589_nm": 0.652, "abbe_number": null, "onset_of_direct_absorption_at_1_per_μm_eV": 1.97, "onset_above_band_gap_eV": 0.29, "onset_of_direct_absorption_at_10_per_μm_eV": 2.88, "direct_absorption_at_589_nm_per_μm": 3.6, "efficiency_of_an_ideal_solar_cell_0.5_μm_thick_by_direct_absorption_percent": 15.6}, "ground_state": {"method": "r²SCAN+rVV10", "program": "dft", "energy_above_hull_meV_per_atom": 0, "magnetic_order": "none"}, "notes_on_the_results": {"notes": ["Every transition is moved up by 0.74 eV, which makes the least direct gap 1.82 eV, as in HSE06. The band gap in HSE06 is 1.69 eV, and without phonons nothing is absorbed between the two.", "The transition across r²SCAN+rVV10's least direct gap, at the zone-boundary point k = (0, 0.5, 0), is forbidden or nearly so: its Kane energy 2|p|²/m is under 0.01 eV. The first transition at that point whose mean Kane energy is 1 eV or more lies 1.60 eV higher.", "Some polarisation reaches 1 per μm at 1.95 eV, and at 2.04 eV all of them do, a spread of 0.09 eV. The first polarisation lies at 29° from a and the last at 4° from c, 66° apart.", "Up to 9 eV, the mean ε₂, smoothed, has peaks of 0.91 at 2.3 eV, 7.6 at 3.6 eV, 6.5 at 4.3 eV and 6.2 at 5.6 eV.", "Light of 589 nm lies above the direct gap, so the index there is the real part of a complex one, which we haven't tested and which can change fast with the wavelength. The mean index rises by 0.0586 from 656 to 486 nm, for an Abbe number of 29.8, which doesn't count, since the crystal absorbs at or near those wavelengths.", "Sunlight (AM1.5G) offers 22.9 mA/cm² above the band gap of 1.69 eV, of which a film 500 nm thick on a mirror, with no reflection at its front, absorbs 12.4 by direct transitions. With only the radiative loss of a perfect absorber with that gap, a film's efficiency would be 15.6%.", "The remaining notes are on the crystal's structure and ground state.", "At its size, the gap in r²SCAN+rVV10 is typically 20 to 40% too narrow, by our tests, and can be under half the real one."]}, "run_times": {"this_property": ["HSE06 single point with band energies (20 atoms, 36 k-points, bands at 6 k-points): 50 s on 32 vCPUs (AMD EPYC).", "r²SCAN+rVV10 single point with independent-particle optics, 2 runs (20 atoms, 36 k-points): 24 s (1 k-point for the optics, 51 empty bands) and 4.0 min (121 empty bands) on 16 vCPUs (AMD EPYC).", "Together these used 98 vCPU-minutes."]}}